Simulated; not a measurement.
{"formula": "NaSrCrO4", "space_group": "P2_1/m", "property": "effective masses", "method": {"name": "r²SCAN+U without spin–orbit coupling or phonons, as the bare bands' conductivity masses, averaged over each edge's carriers at 300 K", "program": "The DFT code and BoltzTraP2 26.3.1"}, "notes": ["A carrier's mass is the harmonic mean over directions.", "The distance to the next band is the least at one k-point, among the states within 0.1 eV of the edge.", "A density-of-states mass is that of one band with both spins which would hold as many carriers.", "The moments are held in their order, which a real crystal may have lost at 300 K. Another order, even of nearly the same energy, can halve or double a heavy mass.", "These masses can depend strongly on the U, and with the same U two codes differed by a quarter in one of our tests. Real carriers in such a crystal may hop as small polarons, which are left out.", "Coordinates of k are in the reciprocal axes of the conventional cell.", "The remaining notes are on the crystal's structure and ground state.", "r²SCAN+U can choose the wrong magnetic order, or give one to a crystal that really has none."], "caution": "Some of these results are doubtful; see the notes after them.", "values": {"electron_mass_mₑ": 14, "electron_masses_by_direction_mₑ": {"at 13° from a": 8.9, "along b": 17, "at 13° from the normal to the ab plane": 23}, "electron_density_of_states_mass_mₑ": 13, "effective_density_of_conduction_states_at_300_K_per_cm3": 1.1e+21, "conduction_bottom_at": "near k = (0.5, 0.38, −0.5)", "distance_to_the_next_conduction_band_of_its_spin_eV": 0.0, "distance_to_the_conduction_bottom_of_the_other_spin_eV": 0.83, "hole_mass_mₑ": 8.4, "hole_masses_by_direction_mₑ": {"at 3° from a": 6.0, "along b": 7.4, "at 3° from the normal to the ab plane": 18}, "hole_density_of_states_mass_mₑ": 7.8, "effective_density_of_valence_states_at_300_K_per_cm3": 5.4e+20, "valence_top_at": "near k = (0.5, 0.38, −0.5)", "distance_to_the_next_valence_band_of_its_spin_eV": 0.0, "distance_to_the_valence_top_of_the_other_spin_eV": 2.14}, "structure": {"cell": {"a": 5.645, "b": 5.76, "c": 6.739, "beta": 109.94}, "sites": [["Na", "2e", 0.1505, 0.25, 0.017], ["Sr", "2e", 0.2691, 0.25, 0.5566], ["Cr", "2e", 0.7253, 0.25, 0.1793], ["O", "2e", 0.5406, 0.25, 0.3315], ["O", "2e", 0.5912, 0.25, 0.9192], ["O", "4f", 0.0643, 0.5222, 0.7453]], "relaxed_in": "r²SCAN+U (U = 1 eV on Cr)", "starting_structure": "a calculated one from the Alexandria database"}, "ground_state": {"method": "r²SCAN+U", "program": "dft", "energy_above_hull_meV_per_atom": 26, "magnetic_order": "ferromagnetic", "kind_of_order_is_decided_in_this_method": false}, "notes_on_the_results": {"notes": ["The gap of these bands, 0.70 eV, is well under HSE06's, 2.49, but HSE06 can overstate the gaps of such compounds, so either may be the nearer.", "The remaining notes are on the crystal's structure and ground state.", "The magnetic order is undecided, since the lowest states are too close to rank with confidence.", "The gap depends on the order: in r²SCAN+U and on the same k-points, another state, with opposed spins and no net moment, has a gap that is 0.12 eV wider.", "In our tests on oxides of tetravalent or pentavalent Cr, so narrow a gap in r²SCAN with a U was typically a quarter of HSE06's. So it may be several times too narrow, though the only one that we could set against measurement was too wide."], "on_the_method": {"known_error": "We have no test on magnets or on bands as narrow as its electrons' and holes', whose masses depend strongly on the functional and the U, and whose real carriers often hop as small polarons."}}, "run_times": {"this_property": ["r²SCAN+U single point with band energies, 6 runs (14 atoms, 200 k-points, spin-polarised): from 17 s (bands at 2 k-points) to 66 s (bands at 320 k-points) on 16 vCPUs, summing to 3.6 min.", "BoltzTraP2, band interpolation and Boltzmann transport (14 atoms, 4 bands, 526 irreducible k-points): 8 s on 4 vCPUs (AMD EPYC).", "Together these used 59 vCPU-minutes."]}}